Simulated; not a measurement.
{"formula": "Nb2Mn3Co", "space_group": "P6_3/mmc", "property": "magnetocrystalline anisotropy and orbital moments", "method": {"name": "r²SCAN with spin–orbit coupling, in the projected form, by second variation, summed by tetrahedra, without the spins' canting", "program": "dft", "known_error": "On 20 ferromagnetic metals in our tests, given their measured structures and orders, it had the measured easy direction for 16 and the anisotropy constant within a factor of two for 10, but another order can reverse its sign. r²SCAN has no unique form for spins that can tilt. On 60 random magnets with small cells, in the DFT code but with smearing, older PAW data and coarser k-meshes, the spin–orbit part in its multicollinear form, which we trust less, differed from the projected form's by a median of 21%, and had the other sign for 6."}, "notes": ["The anisotropy is for 0 K, and includes the dipolar energy. We haven't tested the orbital moments against measurements.", "The remaining notes are on the crystal's structure and ground state.", "r²SCAN puts the magnetic metals Cr, Fe and Co too low in energy beside many of their compounds, so one that has been made can seem unstable, most of all where that element is among its competing phases.", "r²SCAN can give a metal moments that are too large, or that the real one lacks, and can choose the wrong order."], "caution": "The crystal's structure or ground state is in some doubt; see the notes after the results.", "structure": {"cell": {"a": 4.965, "c": 7.871}, "sites": [["Nb", "4f", "1/3", "2/3", 0.0659], ["Mn", "6h", 0.8306, 0.6612, 0.25], ["Co", "2a", 0, 0, 0]], "relaxed_in": "r²SCAN", "starting_structure": "a calculated one from the Alexandria database"}, "values": {"anisotropy_constant_MJ_per_m3": 1.66, "anisotropy_energy_meV_per_magnetic_atom": 0.22, "easy_axis": "c", "hard_axis": "a", "direction_is_clear_of_the_k_point_error": true, "orbital_moments_μB": {"spins along c": {"Nb": -0.005, "Mn": 0.005, "Co": 0.074}, "spins along [120]": {"Nb": -0.004, "Mn": 0.006, "Co": 0.06}}}, "ground_state": {"method": "r²SCAN", "program": "dft", "energy_above_hull_meV_per_atom": 40, "magnetic_order": "antiferromagnetic"}, "notes_on_the_results": {"notes": ["In the calculated order, spins are opposed in 2/3 of the Mn–Mn pairs at 2.44 Å and in none of the Co–Mn pairs at 2.45 Å. The real crystal's pattern can be another.", "Spin–orbit coupling is added to the collinear state by second variation. In r²SCAN the spin moments within atomic spheres are Nb ±0.27, Mn ±2.77, Co ±1.56 μB. The magnetic atoms are taken to be those of Mn and Co.", "The easiest direction is c. Spins along [120] cost 0.217 meV per magnetic atom more, and along a, the hardest, 0.270. The barrier between the first two is K = 1.66 MJ/m³, to within about 0.03 from the k-points and how they are summed. The order has less symmetry than the crystal, and this is for the domain whose spins are reversed by the shortest step along [110] and kept by that along a.", "In meV per magnetic atom, the energy along [120] less that along c is made of +0.139 from spin–orbit coupling in second variation with smearing, −0.002 from removing the smearing and +0.080 from the dipolar fields between the atoms (without a sample's shape). Half the change in each element's spin–orbit energy is Nb +0.142, Mn +0.001, Co −0.004. That splits what two elements cause together equally between them, and would add up to the first part if second order were exact.", "Orbital moments are means over a site's atoms, projected on orthogonalised (Löwdin) atomic orbitals, in second variation, and positive where parallel to the atom's spin.", "The dipolar part is summed over the spin density of the run without spin–orbit coupling. It leaves out each atom's field on itself, taking an atom to be all the points that lie nearest to it. With touching spheres as the atoms, it would be +0.083 meV per magnetic atom, in place of +0.080.", "In its projected form, r²SCAN sees the spin density only along the direction that is being tested, so a tilt of the spins away from that direction has no exchange field. Symmetry lets the spins cant when they lie along some of these directions. The projected form leaves out the energy of that canting, which can exceed the whole anisotropy, and reverse its sign.", "The finest k-mesh has 1,024 points. The directions' energies are summed on it by tetrahedra, which have no smearing but converge more slowly with the k-mesh. The density, the spin and orbital moments and the elements' shares have a Gaussian smearing of 0.1 eV. The PAW data and the cutoff, of 561 eV, are the defaults of the DFT code.", "The remaining notes are on the crystal's structure and ground state.", "In its magnetic order, a distortion strains the crystal by up to 1.3% and shifts atoms by up to 0.05 Å, which is averaged out in the structure that is given."]}, "run_times": {"this_property": ["r²SCAN single point (24 atoms, 128 k-points, spin-polarised): 30 s on 8 vCPUs (Intel Xeon).", "NumPy and SciPy, dipolar sum over the spin density: 6 s on 8 vCPUs (Intel Xeon).", "r²SCAN single point with force-theorem magnetic anisotropy, continued from the converged state (24 atoms, 128 k-points, 1,024-point k-mesh for the non-self-consistent bands, spin-polarised): 9.6 min on 8 vCPUs (Intel Xeon).", "Together these used 81 vCPU-minutes."]}}